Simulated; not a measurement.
{"formula": "GeSe2", "space_group": "I-42d", "property": "a dopant's or impurity's charge states, levels and formation energy", "of": {"defect": "Pd on Ge's site"}, "series": ["Guests on Ge's site in GeSe2 (I-42d)", "Pd on Ge's site in different crystals"], "results": {"r²SCAN+rVV10": {"method": {"name": "r²SCAN+rVV10 supercell at one k-point, searched from several starting structures in PBEsol, corrected for its size, and set against HSE06's band edges, with the energies of the states that are stable or nearly so from a larger supercell of 96 atoms", "program": "VASP 6.6.1 for the supercells and the alignment of the band edges, and our DFT code for the host's permittivities, gap in HSE06 and competing phases, with our own scripts for the search, the relaxations and the size correction", "known_error": "As it's run here, against 33 measured levels of 4d and 5d metals on a site (21 in Si or Ge), this method was 0.18 eV off on average, or 14% of the gap (35% at worst), and mostly too high, where guessing mid-gap is 26% off. Any that it didn't find in the gap (5) count as at its edge. That passed our mark. The tests of the method as it's run here weren't blind: the calculation, and our rules for which values count, were refined after results on those cases had been seen, though nothing was fitted to them. Formation energies were checked only for 8 interstitial 3d metals in Si, and were 0.43 eV (16%) from measured ones on average, and mostly too low.", "formation_energies": "They are VASP's, all raised by 0.01 eV, which is our DFT code's difference from it on single points at a charge of −1, each with its own elements. That is because VASP's PAW files here are lighter."}, "values": {"host_band_gap_in_HSE06_eV": 2.38, "stable_charges": [1, 0, -1, -2, -3], "transition_levels": [{"charges": "+1/0", "above_valence_band_eV": 0.25, "below_conduction_band_eV": 2.12}, {"charges": "0/-1", "above_valence_band_eV": 0.92, "below_conduction_band_eV": 1.46}, {"charges": "-1/-2", "above_valence_band_eV": 1.63, "below_conduction_band_eV": 0.75}, {"charges": "-2/-3", "above_valence_band_eV": 2.19, "below_conduction_band_eV": 0.18}], "formation_energy_with_fermi_level_at_valence_band_top_eV": {"+4": 2.46, "+3": 1.98, "+2": 1.93, "+1": 1.79, "0": 2.05, "-1": 2.96, "-2": 4.59, "-3": 6.79, "-4": 9.31}, "formation_energy_with_fermi_level_in_mid_gap_eV": 1.78, "growth_for_these_energies": {"favours_the_defect": "most", "chemical_potentials_from_elements_at_0_K_eV": {"Pd": -0.69, "Ge": -0.63}, "in_equilibrium_with": ["solid PdSe₂ (structure by analogy)"]}, "unpaired_electrons": {"+1": null, "0": null, "-1": 1, "-2": 0, "-3": 1}}, "bader_charges": {"method": "Bader's partition of r²SCAN+rVV10's density in our DFT code, on VASP's structures and spins, in units of e. They are usually much smaller than formal charges.", "by_the_cell's_charge": {"+1": {"guest": 0.25, "atom_that_it_replaces": 1.01, "nearest_neighbours": [{"element": "Se", "count": 4, "mean_charge": -0.25, "in_the_perfect_crystal": -0.5}]}, "0": {"guest": 0.24, "atom_that_it_replaces": 1.01, "nearest_neighbours": [{"element": "Se", "count": 4, "mean_charge": -0.31, "in_the_perfect_crystal": -0.5}]}, "−1": {"guest": 0.23, "atom_that_it_replaces": 1.01, "nearest_neighbours": [{"element": "Se", "count": 4, "mean_charge": -0.39, "in_the_perfect_crystal": -0.5}]}, "−2": {"guest": 0.16, "atom_that_it_replaces": 1.01, "nearest_neighbours": [{"element": "Se", "count": 4, "mean_charge": -0.46, "in_the_perfect_crystal": -0.5}]}, "−3": {"guest": 0.25, "atom_that_it_replaces": 1.01, "nearest_neighbours": [{"element": "Se", "count": 5, "mean_charge": -0.48, "in_the_perfect_crystal": -0.5}]}}}, "second_code": {"method": "Our DFT code repeated the stable states in r²SCAN+rVV10 as single points on VASP's structures and spins, with its own PAW files and its own energies of the elements. It then searched each for a lower electronic state, with the spin free and the atoms held. The structures, the band edges, any change in a larger supercell and any hydrogen-like estimate are taken from the first calculation, so those aren't checked.", "levels_above_valence_band": {"(+1/0)": {"VASP_eV": 0.25, "dft_eV": 0.24, "difference_as_percent_of_the_gap": -0.4}, "(0/−1)": {"VASP_eV": 0.92, "dft_eV": 0.91, "difference_as_percent_of_the_gap": -0.5}, "(−1/−2)": {"VASP_eV": 1.63, "dft_eV": 1.62, "difference_as_percent_of_the_gap": -0.5}, "(−2/−3)": {"VASP_eV": 2.19, "dft_eV": 2.17, "difference_as_percent_of_the_gap": -1.0}}, "formation_energy_from_the_elements_in_mid_gap": {"VASP_eV": 1.7, "dft_eV": 1.71, "difference_as_percent": 0.9}, "search_by_charge": {"+1": "It found no state more than 0.05 eV lower.", "0": "It found no state more than 0.05 eV lower.", "−1": "It found no state more than 0.05 eV lower.", "−2": "It found no state more than 0.05 eV lower.", "−3": "It found no state more than 0.05 eV lower."}}, "g0w0": {"method": "Our DFT code ran G₀W₀ from r²SCAN, without spin–orbit coupling, on the host's own cell, with a k-mesh of 4×4×4, and on the defect's closed shells, with the supercell's 48 sites and one k-point. A closed shell's quasiparticle gives the level with the atoms held, and our own code corrects that for the cell's size, taking its charge as a point. VASP's energy of the relaxation that follows is added where an electron leaves, and subtracted where one arrives. A level that takes several electrons at once is the mean of its steps. These levels weren't converged in the cell's size or checked against measurements, and a d or f level can depend strongly on the functional from which G₀W₀ starts.", "host's_gap_eV": 2.7, "levels": {"(+1/0)": {"r²SCAN+rVV10's_level_as_percent_of_HSE06's_gap": 11, "G₀W₀'s_level_above_its_valence_band_eV": 0.36, "as_percent_of_its_gap": 13, "steps": [{"from_charge": 0, "to_charge": 1, "G₀W₀'s_level_with_the_atoms_held_eV": 0.27, "r²SCAN+rVV10's_relaxation_energy_eV": 0.14, "change_in_a_larger_supercell_eV": -0.05}]}, "(0/−1)": {"r²SCAN+rVV10's_level_as_percent_of_HSE06's_gap": 39, "G₀W₀'s_level_above_its_valence_band_eV": 0.99, "as_percent_of_its_gap": 37, "steps": [{"from_charge": 0, "to_charge": -1, "G₀W₀'s_level_with_the_atoms_held_eV": 1.18, "r²SCAN+rVV10's_relaxation_energy_eV": 0.21, "change_in_a_larger_supercell_eV": 0.02}]}, "(−1/−2)": {"r²SCAN+rVV10's_level_as_percent_of_HSE06's_gap": 69, "G₀W₀'s_level_above_its_valence_band_eV": 1.82, "as_percent_of_its_gap": 68, "steps": [{"from_charge": -2, "to_charge": -1, "G₀W₀'s_level_with_the_atoms_held_eV": 1.55, "r²SCAN+rVV10's_relaxation_energy_eV": 0.31, "change_in_a_larger_supercell_eV": -0.04}]}, "(−2/−3)": {"r²SCAN+rVV10's_level_as_percent_of_HSE06's_gap": 92, "G₀W₀'s_level_above_its_valence_band_eV": 2.48, "as_percent_of_its_gap": 92, "steps": [{"from_charge": -2, "to_charge": -3, "G₀W₀'s_level_with_the_atoms_held_eV": 3.06, "r²SCAN+rVV10's_relaxation_energy_eV": 0.65, "change_in_a_larger_supercell_eV": 0.07}]}}}}, "HSE06": {"method": {"name": "HSE06 supercell at one k-point, with the atoms relaxed from where r²SCAN+rVV10 left them after a search in PBEsol, and also from where the other hybrid did, and corrected for its size, with r²SCAN+rVV10's changes of energy in a larger supercell of 96 atoms", "program": "Our DFT code, after the semilocal runs in VASP 6.6.1, with our own scripts for the search, the relaxations and the size correction", "known_error": "As it's run here, against 33 measured levels of 4d and 5d metals on a site (21 in Si or Ge), this method was 0.12 eV off on average, or 10% of the gap (32% at worst), and mostly too high, where guessing mid-gap is 26% off. Any that it didn't find in the gap (6) count as at its edge. That passed our mark. The tests of the method as it's run here weren't blind: the calculation, and our rules for which values count, were refined after results on those cases had been seen, though nothing was fitted to them."}, "values": {"host_band_gap_eV": 2.44, "stable_charges": [2, 0, -1, -2, -3], "transition_levels": [{"charges": "+2/0", "above_valence_band_eV": 0.28, "below_conduction_band_eV": 2.17}, {"charges": "0/-1", "above_valence_band_eV": 0.82, "below_conduction_band_eV": 1.63}, {"charges": "-1/-2", "above_valence_band_eV": 1.58, "below_conduction_band_eV": 0.87}, {"charges": "-2/-3", "above_valence_band_eV": 2.42, "below_conduction_band_eV": 0.02}], "capture_of_a_carrier": {"charge_before": -2, "captures": "hole", "zero_phonon_line_eV": 1.58, "relaxation_energy_eV": 0.33, "mean_phonon_energy_meV": 18, "huang_rhys_factor": 18.2, "classical_barrier_to_nonradiative_capture_eV": 1.18, "emission_peak_if_radiative_eV": 1.25, "emission_width_at_300_K_eV": 0.31}}}, "DD-RSH-CAM": {"method": {"name": "DD-RSH-CAM supercell at one k-point, with the atoms relaxed from where r²SCAN+rVV10 left them after a search in PBEsol, and also from where the other hybrid did, and corrected for its size, with r²SCAN+rVV10's changes of energy in a larger supercell of 96 atoms", "program": "Our DFT code, after the semilocal runs in VASP 6.6.1, with our own scripts for the search, the relaxations and the size correction", "known_error": "As it's run here, against 31 measured levels of 4d and 5d metals on a site (21 in Si or Ge), this method was 0.17 eV off on average, or 13% of the gap (32% at worst), and mostly too high, where guessing mid-gap is 25% off. Any that it didn't find in the gap (6) count as at its edge. That passed our mark. It gave no value for 2 more. The tests of the method as it's run here weren't blind: the calculation, and our rules for which values count, were refined after results on those cases had been seen, though nothing was fitted to them."}, "values": {"host_band_gap_eV": 2.85, "stable_charges": [3, 2, 0, -1, -2, -3], "transition_levels": [{"charges": "+3/+2", "above_valence_band_eV": 0.12, "below_conduction_band_eV": 2.74}, {"charges": "+2/0", "above_valence_band_eV": 0.54, "below_conduction_band_eV": 2.31}, {"charges": "0/-1", "above_valence_band_eV": 0.93, "below_conduction_band_eV": 1.92}, {"charges": "-1/-2", "above_valence_band_eV": 1.74, "below_conduction_band_eV": 1.11}, {"charges": "-2/-3", "above_valence_band_eV": 2.77, "below_conduction_band_eV": 0.08}], "capture_of_a_carrier": {"charge_before": -2, "captures": "hole", "zero_phonon_line_eV": 1.74, "relaxation_energy_eV": 0.37, "mean_phonon_energy_meV": 18, "huang_rhys_factor": 20.5, "classical_barrier_to_nonradiative_capture_eV": 1.29, "emission_peak_if_radiative_eV": 1.38, "emission_width_at_300_K_eV": 0.33}}}}, "formation_energy_from_the_elements_in_mid_gap": {"about": "The guest comes from its element at 0 K, and any atom that it replaces returns to its own, so no compound limits their chemical potentials. The Fermi level is in the middle of HSE06's gap, and each method has its own lowest charge there. The elements have r²SCAN's structures and magnetic orders in each method, but for weak moments and moves worth under 0.05 eV, and any change that r²SCAN found in a larger supercell is added in each. Unless it's noted otherwise, the r²SCAN and rev-vdW-DF2 values are VASP's, shifted by our DFT code's difference from it on single points in r²SCAN. The HSE06 value comes from the same code and supercells as its levels, with no dispersion forces. The rev-vdW-DF2 value comes from single points in VASP on r²SCAN's structures and spins, at each charge within 0.5 eV of the lowest in r²SCAN. HSE06's and rev-vdW-DF2's formation energies haven't been checked against measurements. HSE06's value rests on elemental Pd, and a hybrid is poorly suited to a metal with partly filled d bands.", "r²SCAN+rVV10": {"program": "VASP, shifted towards our DFT code", "charge": -1, "energy_eV": 1.71}, "HSE06": {"program": "our DFT code", "charge": -1, "energy_eV": 1.61, "by_charge_with_fermi_level_at_valence_band_top_eV": {"+2": 1.46, "0": 2.02, "−1": 2.83, "−2": 4.41, "−3": 6.83}}, "rev-vdW-DF2": {"program": "VASP, shifted towards our DFT code", "charge": -1, "energy_eV": 1.54}, "agreement": {"on_the_sign": "they agree", "spread_eV": 0.17, "spread_as_percent_of_the_mean_size": 10}}, "explaining_quantities": {"about": "These are for the first supercell, and the charges that came out stable, except those whose energy is only an estimate. Each functional relaxes from the last one's structure, and stops once it's predicted to gain under 8 meV more (16 in r²SCAN, after its first step), so distances may be a few hundredths of an Å off its own minimum, or still the last one's. One k-point can split bonds that should be equal, by as much as 6% for a soft centre in a narrow gap, and so a splitting of that size doesn't show a real distortion. A guest's move off its site may be false too. Orbitals are Kohn–Sham ones at the supercell's one k-point, which misses the band edges, and count from that functional's own valence-band top with no correction for the cell's charge, so they aren't transition levels. The nearest atoms needn't all be bonded.", "host_band_edges_on_r²SCAN+rVV10's_structure_with_the_mean_potentials_aligned": {"r²SCAN+rVV10": {"valence_band_top_eV": 0.0, "conduction_band_bottom_eV": 1.8}, "HSE06": {"valence_band_top_eV": -0.28, "conduction_band_bottom_eV": 2.09}}, "host_static_permittivity_in_r²SCAN_principal_values": [9.4, 9.4, 10.5], "r²SCAN+rVV10": {"moments_and_shares": "within VASP's atomic spheres", "nearest_atoms_of_the_replaced_atom_Å": {"Se": [2.37, 2.37, 2.37, 2.37]}, "by_charge": {"+1": {"is_settled": false, "nearest_atoms_Å": {"Se": [2.4, 2.4, 2.41, 2.41]}, "guest_off_its_site_Å": 0.25, "largest_move_of_a_host_atom_Å": 0.39, "the_cell's_moment_μB": 1, "moment_on_the_guest_μB": 0.14, "highest_filled_orbital": {"eV": -0.03, "percent_on_the_guest": 12}, "lowest_empty_orbital": {"eV": 0.21, "percent_on_the_guest": 22}}, "0": {"is_settled": false, "nearest_atoms_Å": {"Se": [2.4, 2.41, 2.42, 2.42]}, "guest_off_its_site_Å": 0.5, "largest_move_of_a_host_atom_Å": 0.4, "the_cell's_moment_μB": 0, "highest_filled_orbital": {"eV": 0.11, "percent_on_the_guest": 18}, "lowest_empty_orbital": {"eV": 0.53, "percent_on_the_guest": 32}}, "-1": {"nearest_atoms_Å": {"Se": [2.43, 2.44, 2.45, 2.45]}, "guest_off_its_site_Å": 0.33, "largest_move_of_a_host_atom_Å": 0.43, "the_cell's_moment_μB": 1, "moment_on_the_guest_μB": 0.32, "highest_filled_orbital": {"eV": 0.46, "percent_on_the_guest": 30}, "lowest_empty_orbital": {"eV": 0.99, "percent_on_the_guest": 42}}, "-2": {"nearest_atoms_Å": {"Se": [2.47, 2.47, 2.48, 2.48]}, "guest_off_its_site_Å": 0.03, "largest_move_of_a_host_atom_Å": 0.46, "the_cell's_moment_μB": 0, "highest_filled_orbital": {"eV": 0.84, "percent_on_the_guest": 42}, "lowest_empty_orbital": {"eV": 1.66, "percent_on_the_guest": 43}}, "-3": {"nearest_atoms_Å": {"Se": [2.45, 2.49, 2.5, 2.51, 2.63]}, "guest_off_its_site_Å": 0.6, "largest_move_of_a_host_atom_Å": 1.2, "the_cell's_moment_μB": 1, "moment_on_the_guest_μB": 0.34, "highest_filled_orbital": {"eV": 0.68, "percent_on_the_guest": 22}, "lowest_empty_orbital": {"eV": 1.25, "percent_on_the_guest": 42}}}}, "HSE06": {"moments_and_shares": "Hirshfeld's and Voronoi's, in our DFT code", "nearest_atoms_of_the_replaced_atom_Å": {"Se": [2.36, 2.36, 2.36, 2.36]}, "by_charge": {"+2": {"nearest_atoms_Å": {"Se": [2.42, 2.42, 2.47, 2.55]}, "guest_off_its_site_Å": 1.71, "largest_move_of_a_host_atom_Å": 1.44, "the_cell's_moment_μB": 2, "moment_on_the_guest_μB": 0.1, "highest_filled_orbital": {"eV": -0.02, "percent_on_the_guest": 7}, "lowest_empty_orbital": {"eV": 0.77, "percent_on_the_guest": 8}}, "0": {"nearest_atoms_Å": {"Se": [2.39, 2.39, 2.4, 2.4]}, "guest_off_its_site_Å": 0.53, "largest_move_of_a_host_atom_Å": 0.4, "the_cell's_moment_μB": 0, "highest_filled_orbital": {"eV": 0.02, "percent_on_the_guest": 8}, "lowest_empty_orbital": {"eV": 0.99, "percent_on_the_guest": 25}}, "-1": {"nearest_atoms_Å": {"Se": [2.42, 2.42, 2.44, 2.44]}, "guest_off_its_site_Å": 0.36, "largest_move_of_a_host_atom_Å": 0.44, "the_cell's_moment_μB": 1, "moment_on_the_guest_μB": 0.33, "highest_filled_orbital": {"eV": 0.39, "percent_on_the_guest": 16}, "lowest_empty_orbital": {"eV": 1.55, "percent_on_the_guest": 31}}, "-2": {"nearest_atoms_Å": {"Se": [2.45, 2.45, 2.46, 2.46]}, "guest_off_its_site_Å": 0.03, "largest_move_of_a_host_atom_Å": 0.47, "the_cell's_moment_μB": 0, "highest_filled_orbital": {"eV": 0.77, "percent_on_the_guest": 23}, "lowest_empty_orbital": {"eV": 2.36, "percent_on_the_guest": 32}}, "-3": {"nearest_atoms_Å": {"Se": [2.44, 2.47, 2.48, 2.49, 2.63]}, "guest_off_its_site_Å": 0.63, "largest_move_of_a_host_atom_Å": 1.22, "the_cell's_moment_μB": 1, "moment_on_the_guest_μB": 0.36, "highest_filled_orbital": {"eV": 0.72, "percent_on_the_guest": 9}, "lowest_empty_orbital": {"eV": 1.85, "percent_on_the_guest": 31}}}}, "DD-RSH-CAM": {"moments_and_shares": "Hirshfeld's and Voronoi's, in our DFT code", "nearest_atoms_of_the_replaced_atom_Å": {"Se": [2.36, 2.36, 2.36, 2.36]}, "by_charge": {"+3": {"nearest_atoms_Å": {"Se": [2.4, 2.53, 2.54, 2.65]}, "guest_off_its_site_Å": 1.75, "largest_move_of_a_host_atom_Å": 1.55, "the_cell's_moment_μB": 1, "moment_on_the_guest_μB": 0.06, "highest_filled_orbital": {"eV": -0.13, "percent_on_the_guest": 2}, "lowest_empty_orbital": {"eV": 1.19, "percent_on_the_guest": 10}}, "+2": {"nearest_atoms_Å": {"Se": [2.42, 2.43, 2.47, 2.56]}, "guest_off_its_site_Å": 1.67, "largest_move_of_a_host_atom_Å": 1.41, "the_cell's_moment_μB": 2, "moment_on_the_guest_μB": 0.08, "highest_filled_orbital": {"eV": -0.07, "percent_on_the_guest": 5}, "lowest_empty_orbital": {"eV": 1.13, "percent_on_the_guest": 7}}, "0": {"nearest_atoms_Å": {"Se": [2.38, 2.38, 2.39, 2.4]}, "guest_off_its_site_Å": 0.55, "largest_move_of_a_host_atom_Å": 0.42, "the_cell's_moment_μB": 0, "highest_filled_orbital": {"eV": 0.0, "percent_on_the_guest": 6}, "lowest_empty_orbital": {"eV": 1.34, "percent_on_the_guest": 24}}, "-1": {"nearest_atoms_Å": {"Se": [2.41, 2.42, 2.44, 2.45]}, "guest_off_its_site_Å": 0.39, "largest_move_of_a_host_atom_Å": 0.45, "the_cell's_moment_μB": 1, "moment_on_the_guest_μB": 0.37, "highest_filled_orbital": {"eV": 0.34, "percent_on_the_guest": 12}, "lowest_empty_orbital": {"eV": 1.97, "percent_on_the_guest": 32}}, "-2": {"nearest_atoms_Å": {"Se": [2.45, 2.46, 2.46, 2.46]}, "guest_off_its_site_Å": 0.03, "largest_move_of_a_host_atom_Å": 0.47, "the_cell's_moment_μB": 0, "highest_filled_orbital": {"eV": 0.71, "percent_on_the_guest": 18}, "lowest_empty_orbital": {"eV": 2.8, "percent_on_the_guest": 32}}, "-3": {"nearest_atoms_Å": {"Se": [2.44, 2.47, 2.48, 2.5, 2.64]}, "guest_off_its_site_Å": 0.62, "largest_move_of_a_host_atom_Å": 1.22, "the_cell's_moment_μB": 1, "moment_on_the_guest_μB": 0.42, "highest_filled_orbital": {"eV": 0.78, "percent_on_the_guest": 6}, "lowest_empty_orbital": {"eV": 2.3, "percent_on_the_guest": 33}}}}}, "structure": {"host": {"relaxed_in": "r²SCAN+rVV10", "relaxed_by": "our DFT code", "cell": {"a": 5.793, "c": 9.642}, "sites": [["Ge", "4a", 0, 0, 0], ["Se", "8d", 0.2477, 0.25, 0.125]], "starting_structure": "a calculated one from the Materials Project"}, "defect_in_r²SCAN+rVV10": {"supercell_vectors_Å": [[-11.586, 0.0, 0.0], [0.0, -11.586, 0.0], [-5.793, -5.793, 9.642]], "the_16_nearest_atoms_from_the_guest_by_charge_Å": {"+1, not settled": [["Se", 1.42, 1.42, 1.31], ["Se", -1.44, -1.43, 1.28], ["Se", 1.73, -1.51, -0.72], ["Se", -1.7, 1.52, -0.78], ["Ge", 2.98, -0.07, -2.14], ["Ge", -2.99, 0.06, -2.17], ["Ge", -0.01, 2.82, 2.61], ["Se", 1.44, 1.33, -3.31], ["Ge", -0.07, -2.89, 2.58], ["Se", -1.48, -1.39, -3.33], ["Se", 1.42, -1.46, 3.77], ["Se", -1.44, 1.37, 3.84], ["Se", 1.38, 4.3, -1.01], ["Se", -4.32, -1.46, -0.92], ["Se", 4.39, 1.44, -0.96], ["Se", -1.47, -4.39, -0.99]], "0, not settled": [["Se", -1.38, -1.4, 1.38], ["Se", 1.4, 1.31, 1.45], ["Se", -1.76, 1.54, -0.61], ["Se", 1.81, -1.53, -0.51], ["Ge", -2.98, 0.06, -1.99], ["Ge", 3.04, -0.11, -1.93], ["Se", 1.54, 1.33, -3.11], ["Se", -1.5, -1.42, -3.15], ["Ge", 0.01, 2.74, 2.75], ["Ge", -0.03, -2.85, 2.71], ["Se", 1.46, -1.45, 3.94], ["Se", -1.42, 1.34, 4.03], ["Se", 1.44, 4.29, -0.77], ["Se", -4.29, -1.46, -0.71], ["Se", -1.43, -4.43, -0.78], ["Se", 4.45, 1.4, -0.74]], "-1": [["Se", 1.77, -1.55, -0.61], ["Se", -1.75, 1.57, -0.64], ["Se", 1.44, 1.54, 1.25], ["Se", -1.47, -1.46, 1.31], ["Ge", 2.96, -0.11, -2.0], ["Ge", -2.94, 0.13, -2.03], ["Se", 1.49, 1.37, -3.18], ["Se", -1.49, -1.36, -3.23], ["Ge", 0.06, 2.86, 2.6], ["Ge", -0.11, -2.85, 2.6], ["Se", 1.41, -1.44, 3.8], ["Se", -1.41, 1.43, 3.82], ["Se", -4.37, -1.41, -0.9], ["Se", 1.44, 4.36, -0.94], ["Se", -1.43, -4.36, -0.96], ["Se", 4.41, 1.42, -0.89]], "-2": [["Se", 1.7, -1.56, -0.87], ["Se", 1.53, 1.73, 0.86], ["Se", -1.59, -1.64, 0.95], ["Se", -1.69, 1.59, -0.89], ["Ge", -2.87, 0.16, -2.26], ["Ge", 2.9, -0.14, -2.24], ["Ge", 0.12, 2.88, 2.29], ["Ge", -0.18, -2.86, 2.31], ["Se", 1.49, 1.4, -3.43], ["Se", 1.37, -1.46, 3.49], ["Se", -1.48, -1.37, -3.49], ["Se", -1.4, 1.47, 3.51], ["Se", 1.37, -4.36, 1.26], ["Se", -4.39, -1.39, -1.23], ["Se", -1.43, -4.36, -1.27], ["Se", 4.39, 1.43, -1.2]], "-3": [["Se", 1.81, -1.65, -0.08], ["Se", -1.88, 1.58, -0.38], ["Se", -1.41, -1.23, 1.65], ["Se", 0.91, 1.06, -2.09], ["Se", 1.37, 1.53, 1.64], ["Ge", 2.81, -0.2, -1.58], ["Ge", -2.99, 0.21, -1.86], ["Se", -1.48, -1.25, -3.03], ["Ge", -0.16, -2.71, 2.92], ["Ge", 0.03, 2.91, 2.89], ["Se", 1.5, -1.33, 4.01], ["Se", -1.43, -4.23, -0.63], ["Se", 4.32, 1.46, -0.68], ["Se", -1.5, 1.54, 4.12], ["Se", -4.44, -1.35, -0.77], ["Se", 1.45, 4.5, -0.7]]}}}, "notes": {"on all the methods": ["Charges from +4 to −4 were calculated, in a supercell of 48 atoms whose images lie 11.6 Å apart. There, at one mean-value k-point, away from Γ, VASP relaxed 150 defect structures with PBEsol, and then, with r²SCAN+rVV10, the best at each charge that the defect held. A relaxation stops, often at its first step in the second functional, once it is predicted to gain under 4 meV more in the first or 8 meV in the second (16 after its first step), and that gain is counted. One that runs out of steps may have up to 50 meV left. The size correction (after Kumagai and Oba) uses a static permittivity of 9.4 to 10.5 by axis. Of the structures in PBEsol, 88 began from random distortions, at charges of +3, +2, +1, 0, −1, −2, −3 and −4, and two of these came to no usable end. Where PBEsol left other forms near the best there, the lowest few were relaxed in r²SCAN+rVV10 too. Last, 15 in PBEsol began from the best structure of a nearby charge. That stage, with its finds carried to nearby charges, lowered the first supercell's own state by 0.17 eV at −3. Since the first supercell's size can decide between close structures, one more of them, at a charge of +2, was relaxed in r²SCAN+rVV10 in a larger one too. That gave no usable energy.", "Only the nearest neighbours are listed, so longer bonds may be left out.", "Every value leaves out spin–orbit coupling, which in r²SCAN+rVV10 narrows the host's gap by 0.06 eV (4%).", "The host was relaxed with its symmetry kept. On a coarser k-mesh that both codes took, VASP's gap with the supercell's PAW files differs from our DFT code's in HSE06 by +0.000 eV (+0.0%), and in DD-RSH-CAM by −0.019 eV (−0.7%).", "DD-RSH-CAM's share of exact exchange comes from the electronic permittivity in r²SCAN, and wasn't made self-consistent. Fitted to the screening in the random-phase approximation on r²SCAN's bands, its inverse range is 1.19 Å⁻¹.", "The search can still miss a lower structure. In 91 settled defects of a random sample, twelve further random starting structures at each charge that they held lowered the least energy at some Fermi level by over 0.1 eV in 11, in r²SCAN's first supercell. The median of those falls was 0.4 eV (17% of the gap), and the largest 1.9 eV. Counting unstable charges too, 27 of 424 states fell by over 0.1 eV. This record's values include no such further random structures.", "At a charge of −3, the stage with random starts replaced the search's earlier state, for a gain of under 0.5 eV. That earlier state didn't go on to any larger supercell or hybrid, where it could be the lower. ", "To scale any error here, 0.1 eV is 4.2% of this crystal's gap in HSE06. The tests and other runs of ours that the methods' notes cite mostly used earlier builds of the programs."], "on r²SCAN+rVV10": ["Aligned by the mean electrostatic potential, HSE06's valence-band top lies 0.28 eV below r²SCAN+rVV10's, and its conduction-band bottom 0.29 eV above r²SCAN+rVV10's, whose gap is 1.80 eV with the supercell's settings. Unless it is said below, a deep level stays put while those edges move, so its depth changes by that edge's shift.", "With r²SCAN+rVV10, VASP also relaxed the states that are stable or nearly so in a larger supercell, of 96 atoms whose images lie 15.1 Å apart, and corrected them likewise. That changed their energies by +0.02 eV at +3, −0.07 eV at +2, −0.02 eV at +1, −0.07 eV at 0, −0.05 eV at −1, −0.09 eV at −2, −0.02 eV at −3 and −0.03 eV at −4. The results include those changes, while the structures and the relaxation that follows a capture are the first cell's. Any other charge takes the change of the nearest one that was repeated. Counting from the valence-band top, the first cell alone gave (+1/0) at 0.30 eV; (0/−1) at 0.90 eV; (−1/−2) at 1.67 eV; (−2/−3) at 2.12 eV.", "At a charge of −2, it has 4 Se at 2.47 Å, where Ge had 4 Se at 2.37 Å. At a charge of −3, with one unpaired electron and 74% of the atoms' spin on one Pd and one Se, it has 5 Se at 2.45 to 2.63 Å, where Ge had 4 Se at 2.37 Å, and lies 0.6 Å off the site, and one Se atom has moved 1.2 Å towards the defect's site. At a charge of −1, with one unpaired electron and 80% of the atoms' spin on one Pd and two Se, it has 4 Se at 2.44 Å, where Ge had 4 Se at 2.37 Å, and lies 0.3 Å off the site. At a charge of 0, it has 4 Se at 2.41 Å, where Ge had 4 Se at 2.37 Å, and lies 0.5 Å off the site. At a charge of +1, with one unpaired electron and 56% of the atoms' spin on one Pd and two Se, it has 4 Se at 2.40 Å, where Ge had 4 Se at 2.37 Å.", "At a charge of −4 it or the atoms near it can rearrange, but the best such structure that was found misses being stable by 0.15 eV where it comes nearest: it has 6 Se at 2.46 to 2.73 Å, where Ge had 4 Se at 2.37 Å, and lies 0.9 Å off the site, and 2 Se atoms have moved 0.7 to 0.8 Å towards the defect's site.", "Of that relaxation, 0.07 eV is the correction for the cell's size, mostly for the ions' polarisation beyond it. The motion and its forces are only those within the cell. By the forces that set off that motion, the phonons' mean energy is 23 meV, and so the Huang–Rhys factor is 9.1. That makes the band 0.16 eV wide at half its height in the cold, and 0.25 eV at 300 K. The two states' parabolas cross 1.9 eV up, which is the classical barrier to capture without light. Any error in HSE06's gap passes into these energies. Stiff modes rule the phonons' mean energy, so the Huang–Rhys factor is a lower bound. This isn't the light of a transition within Pd's own d or f shells, which wasn't calculated. In our tests of an earlier version of this method in GaN, emission peaks were 0.15 to 0.9 eV too low, or 4 to 26% of its gap.", "Where Pd has a partly filled d or f shell, its levels are less sure, since r²SCAN misplaces such a shell. The spin isn't settled, since in the first supercell, with three unpaired electrons the charge of +1 lies only about 0.12 eV higher than with one; and with two unpaired electrons the charge of 0 lies only about 0.03 eV higher than with none. That near the conduction-band bottom, and at so high a charge, (−2/−3) may not lie in the gap at all, given the error of the correction for the cell's size.", "With the Fermi level less than 0.11 eV below the conduction-band bottom its energy is below zero, so it would form until it had pushed the Fermi level back.", "At a charge of +4, +3 and +2, where it isn't stable, the last carriers may be the band's own, which only so small a cell holds near the defect. The size correction reaches 2.3 eV in the first supercell, so the energy at a charge of +4 and −4 is less sure. The level (+1/0) lies inside r²SCAN's own valence band, and would leave the gap if it moved with that edge to HSE06's. The level (−2/−3) lies inside r²SCAN's own conduction band, and would leave the gap if it moved with that edge to HSE06's.", "The chemical potentials rest on energies at 0 K in r²SCAN+rVV10, by our DFT code, of the elements, the host and any competing phases, each relaxed within its symmetry and searched for lower magnetic states in small cells. Those phases were picked from lists of known and predicted crystals by earlier calculations and learned potentials' estimates, so one may have been missed. Unmeasured cells that seem to be only the host with a little of the guest weren't counted.", "The formation energy depends only on the difference between the two chemical potentials, and other pairs may give the same."], "on HSE06": ["Our DFT code then relaxed the perfect cell and 16 of the defect's structures in HSE06, on the same lattice but without dispersion forces. The perfect cell's atoms moved by up to 0.02 Å, which gained 0.05 eV, and the defect's structures were given the same moves beforehand. The valence-band top and the gap of 2.44 eV are HSE06's by our DFT code for the crystal's own cell, whose atoms were relaxed likewise, but on a k-mesh and with its symmetry kept. That widened the gap by 0.07 eV.", "At each structure's end our DFT code searched for a lower electronic state, with the net spin free. The atoms were held in that search, so it can miss a state that is lower only once they have moved. At a charge of +2 the state that counts is that search's, with two unpaired electrons, and lies 0.55 eV below the state with four unpaired electrons from which the search began, which is part of its gain on relaxing.", "At a charge of +1 the defect was also relaxed from the structure and spin that it has in DD-RSH-CAM, which gave no clearly lower state that it holds tightly.", "With r²SCAN+rVV10, VASP also relaxed the states that are stable or nearly so in a larger supercell, of 96 atoms whose images lie 15.1 Å apart, and corrected them likewise. That changed their energies by +0.02 eV at +3, −0.07 eV at +2, −0.02 eV at +1, −0.07 eV at 0, −0.05 eV at −1, −0.09 eV at −2, −0.02 eV at −3 and −0.03 eV at −4. HSE06 wasn't run in that cell, and its energies at those charges are given the same changes. Any other charge takes the change of the nearest one that was repeated.", "As the Fermi level rises through the gap, the defect's charge goes from +2 to 0, then −1, then −2, then −3. (+2/0) lies 0.28 eV above the valence-band top and 2.17 eV below the conduction-band bottom. It takes more than one electron at once (negative U), and there the charge +1 lies 0.26 eV higher. (0/−1) lies 0.82 eV above the valence-band top and 1.63 eV below the conduction-band bottom. (−1/−2) lies 1.58 eV above the valence-band top and 0.87 eV below the conduction-band bottom. (−2/−3) lies 2.42 eV above the valence-band top and 0.02 eV below the conduction-band bottom.", "Counting from the valence-band top, the study from r²SCAN+rVV10's energies, in HSE06's gap of 2.38 eV on r²SCAN's structure, has (+1/0) at 0.25 eV; (0/−1) at 0.92 eV; (−1/−2) at 1.63 eV; (−2/−3) at 2.20 eV.", "At a charge of −2, it has 4 Se at 2.46 Å, where Ge had 4 Se at 2.36 Å. At a charge of −1, with one unpaired electron and 78% of the atoms' spin on one Pd and two Se, it has 4 Se at 2.42 to 2.44 Å, where Ge had 4 Se at 2.36 Å, and lies 0.4 Å off the site. At a charge of −3, with one unpaired electron and 69% of the atoms' spin on one Pd and one Se, it has 5 Se at 2.44 to 2.63 Å, where Ge had 4 Se at 2.36 Å, and lies 0.6 Å off the site, and one Se atom has moved 1.2 Å towards the defect's site. At a charge of 0, it has 4 Se at 2.40 Å, where Ge had 4 Se at 2.36 Å, and lies 0.5 Å off the site. At a charge of +2, with two unpaired electrons and 73% of the atoms' spin on four Se, it has 4 Se at 2.42 to 2.55 Å, where Ge had 4 Se at 2.36 Å (of which 1 Se is now 3.69 Å away), and lies 1.7 Å off the site, and one Se atom has moved 1.4 Å towards the defect's site, and two Se have formed a bond of 2.35 Å.", "At a charge of −4 it can rearrange, but the best such structure that was found misses being stable by 0.28 eV where it comes nearest: it has 6 Se at 2.44 to 2.73 Å, where Ge had 4 Se at 2.36 Å, and lies 0.9 Å off the site, and 2 Se atoms have moved 0.8 Å towards the defect's site.", "The defect's own relaxation in HSE06 gained 0.09 eV at +4, 0.04 eV at +3, 0.60 eV at +2, 0.03 eV at +1, 0.03 eV at 0, 0.02 eV at −1, 0.02 eV at −2, 0.03 eV at −3 and 0.02 eV at −4.", "At a charge of −2 the defect can capture a hole from the valence-band top, which frees 1.58 eV. Of that relaxation, 0.07 eV is the correction for the cell's size, mostly for the ions' polarisation beyond it. The motion and its forces are only those within the cell. By the forces that set off that motion, the phonons' mean energy is 18 meV, and so the Huang–Rhys factor is 18. That makes the band 0.18 eV wide at half its height in the cold, and 0.31 eV at 300 K. The two states' parabolas cross 1.2 eV up, which is the classical barrier to capture without light. Any error in HSE06's gap passes into these energies. Stiff modes rule the phonons' mean energy, so the Huang–Rhys factor is a lower bound. This isn't the light of a transition within Pd's own d or f shells, which wasn't calculated. This hybrid's light, as it's calculated here, wasn't checked against measurement.", "Where Pd has a partly filled d or f shell, its levels are less sure, since its starting structures and spins come from semilocal functionals, and a hybrid too can misplace such a shell. That near the valence-band top, and at so high a charge, (+2/0) may not lie in the gap at all, given the error of the correction for the cell's size. That near the conduction-band bottom, and at so high a charge, (−2/−3) may not lie in the gap at all, given the error of the correction for the cell's size.", "HSE06 often makes so wide a gap too narrow, by a few tenths of an eV or, in the widest, by over 2 eV, so levels may lie further from one edge or both than is given, and one just inside the true gap may be missed.", "The search can miss holes that are trapped on separate anions, and the hybrid was given a further start for them only where its notes say so, on one choice of atoms. So a state with several holes may lie lower than any here, by some tenths of an eV or more, which would move or add levels on the valence band's side."], "on DD-RSH-CAM": ["Our DFT code then relaxed the perfect cell and 17 of the defect's structures in DD-RSH-CAM, on the same lattice but without dispersion forces. The perfect cell's atoms moved by up to 0.02 Å, which gained 0.07 eV, and the defect's structures were given the same moves beforehand. The valence-band top and the gap of 2.85 eV are DD-RSH-CAM's by our DFT code for the crystal's own cell, whose atoms were relaxed likewise, but on a k-mesh and with its symmetry kept. That widened the gap by 0.09 eV. DD-RSH-CAM's share of exact exchange falls from 100% at short range to 14% at long range, which is the inverse of the crystal's electronic permittivity, and is half way between at 0.4 Å.", "At each structure's end our DFT code searched for a lower electronic state, with the net spin free. The atoms were held in that search, so it can miss a state that is lower only once they have moved. For the states that count it found none more than 0.03 eV lower.", "At a charge of +2 the defect was also relaxed from the structure and spin that it has in HSE06, which gave the state that counts, whose gain on relaxing is from there.", "With r²SCAN+rVV10, VASP also relaxed the states that are stable or nearly so in a larger supercell, of 96 atoms whose images lie 15.1 Å apart, and corrected them likewise. That changed their energies by +0.02 eV at +3, −0.07 eV at +2, −0.02 eV at +1, −0.07 eV at 0, −0.05 eV at −1, −0.09 eV at −2, −0.02 eV at −3 and −0.03 eV at −4. DD-RSH-CAM wasn't run in that cell, and its energies at those charges are given the same changes. Any other charge takes the change of the nearest one that was repeated.", "As the Fermi level rises through the gap, the defect's charge goes from +3 to +2, then 0, then −1, then −2, then −3. (+3/+2) lies 0.12 eV above the valence-band top and 2.74 eV below the conduction-band bottom. (+2/0) lies 0.54 eV above the valence-band top and 2.31 eV below the conduction-band bottom. It takes more than one electron at once (negative U), and there the charge +1 lies 0.35 eV higher. (0/−1) lies 0.93 eV above the valence-band top and 1.92 eV below the conduction-band bottom. (−1/−2) lies 1.74 eV above the valence-band top and 1.11 eV below the conduction-band bottom. (−2/−3) lies 2.77 eV above the valence-band top and 0.08 eV below the conduction-band bottom.", "Counting from the valence-band top, the study from r²SCAN+rVV10's energies, in HSE06's gap of 2.4 eV, has (+1/0) at 0.25 eV; (0/−1) at 0.92 eV; (−1/−2) at 1.63 eV; (−2/−3) at 2.20 eV.", "At a charge of −2, it has 4 Se at 2.46 Å, where Ge had 4 Se at 2.36 Å. At a charge of −1, with one unpaired electron and 82% of the atoms' spin on one Pd and two Se, it has 4 Se at 2.41 to 2.45 Å, where Ge had 4 Se at 2.36 Å, and lies 0.4 Å off the site. At a charge of −3, with one unpaired electron and 73% of the atoms' spin on one Pd and one Se, it has 5 Se at 2.44 to 2.64 Å, where Ge had 4 Se at 2.36 Å, and lies 0.6 Å off the site, and one Se atom has moved 1.2 Å towards the defect's site. At a charge of 0, it has 4 Se at 2.39 Å, where Ge had 4 Se at 2.36 Å, and lies 0.5 Å off the site. At a charge of +2, with two unpaired electrons and 75% of the atoms' spin on four Se, it has 4 Se at 2.42 to 2.56 Å, where Ge had 4 Se at 2.36 Å (of which 1 Se is now 3.62 Å away), and lies 1.7 Å off the site, and one Se atom has moved 1.4 Å towards the defect's site, and two Se have formed a bond of 2.34 Å.", "At a charge of +4 it can rearrange, but the best such structure that was found misses being stable by 0.23 eV where it comes nearest: it has 6 Se at 2.52 to 3.06 Å, where Ge had 4 Se at 2.36 Å, and lies 1.8 Å off the site, and 2 Se atoms have moved 1.0 to 1.2 Å towards the defect's site, and two Se have formed a bond of 2.35 Å.", "The defect's own relaxation in DD-RSH-CAM gained 0.11 eV at +4, 0.05 eV at +3, 0.02 eV at +2, 0.03 eV at +1, 0.03 eV at 0, 0.02 eV at −1, 0.03 eV at −2, 0.04 eV at −3 and 0.04 eV at −4.", "At a charge of −2 the defect can capture a hole from the valence-band top, which frees 1.74 eV. The atoms then move, by 5.9 amu^½ Å in mass-weighted distance, and give 0.37 eV to phonons, so the emission peaks at 1.38 eV. Of that relaxation, 0.07 eV is the correction for the cell's size, mostly for the ions' polarisation beyond it. The motion and its forces are only those within the cell. By the forces that set off that motion, the phonons' mean energy is 18 meV, and so the Huang–Rhys factor is 21. That makes the band 0.19 eV wide at half its height in the cold, and 0.33 eV at 300 K. The two states' parabolas cross 1.3 eV up, which is the classical barrier to capture without light. Any error in DD-RSH-CAM's gap passes into these energies. Stiff modes rule the phonons' mean energy, so the Huang–Rhys factor is a lower bound. This isn't the light of a transition within Pd's own d or f shells, which wasn't calculated. This hybrid's light, as it's calculated here, wasn't checked against measurement.", "Where Pd has a partly filled d or f shell, its levels are less sure, since its starting structures and spins come from semilocal functionals, and a hybrid too can misplace such a shell. That near the valence-band top, and at so high a charge, (+3/+2) may not lie in the gap at all, given the error of the correction for the cell's size. That near the conduction-band bottom, and at so high a charge, (−2/−3) may not lie in the gap at all, given the error of the correction for the cell's size.", "The search can miss holes that are trapped on separate anions, and the hybrid was given a further start for them only where its notes say so, on one choice of atoms. So a state with several holes may lie lower than any here, by some tenths of an eV or more, which would move or add levels on the valence band's side."]}, "run_times": ["HSE06 single point, with a search for lower states, in our DFT code, 2 runs (48 atoms): 447 to 1,180 s each on 8 vCPUs (Intel Xeon).", "HSE06 relaxation, with a search for lower states, in our DFT code, 18 runs (48 atoms): 309 to 7,691 s each on 8 vCPUs (AMD EPYC, Intel Xeon).", "HSE06 band edges of the host in our DFT code, 2 runs (6 atoms): 10 to 18 s each on 16 vCPUs (AMD EPYC, Intel Xeon).", "HSE06 relaxation of the host's own cell in our DFT code (6 atoms): 11 s on 8 vCPUs (AMD EPYC).", "DD-RSH-CAM single point, with a search for lower states, in our DFT code, 2 runs (48 atoms): 631 to 1,499 s each on 8 vCPUs (Intel Xeon).", "DD-RSH-CAM relaxation, with a search for lower states, in our DFT code, 18 runs (48 atoms): 521 to 4,380 s each on 8 vCPUs (AMD EPYC, Intel Xeon).", "DD-RSH-CAM band edges of the host in our DFT code, 2 runs (6 atoms): 14 to 26 s each on 16 vCPUs (AMD EPYC, Intel Xeon).", "DD-RSH-CAM relaxation of the host's own cell in our DFT code (6 atoms): 17 s on 8 vCPUs (AMD EPYC).", "HSE06 single point of a reference in our DFT code, 2 runs (1 to 2 atoms): 12 to 18 s each on 8 vCPUs (AMD EPYC).", "r²SCAN+rVV10 single point, with a search for lower states, in our DFT code, 6 runs (48 atoms): 47 to 412 s each on 8 vCPUs (AMD EPYC, Intel Xeon).", "r²SCAN+rVV10 single point of a reference in our DFT code, 2 runs (1 to 2 atoms): 3 to 4 s each on 8 vCPUs (AMD EPYC).", "G₀W₀ of the host in our DFT code (6 atoms): 13 s on 16 vCPUs (AMD EPYC).", "G₀W₀ of a doped supercell in our DFT code, 2 runs (48 atoms): 320 to 332 s each on 16 vCPUs (Intel Xeon)."]}